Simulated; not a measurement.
{"formula": "Mg3Au4Ga2", "space_group": "C2/m", "property": "Bader charges", "method": {"name": "r²SCAN, with Bader's analysis of the density", "program": "our DFT code", "known_error": "In our tests on over 100 crystals, our DFT code's and VASP's mean charges of an element differed by 0.01 e in the median, and by about 0.3 e at most, in perchlorates, where our DFT code's match a calculation with all the electrons."}, "notes": ["Sites are numbered by element in the order of the structure's list, and are given only where an element's atoms differ by 0.05 e or more.", "A Bader charge is not an oxidation state: in a salt it's usually smaller, and in an alloy it also counts how the atoms share the space.", "Our own script averages the atoms' charges, and gives any maximum of the density on a bond between two like atoms of a non-metal or metalloid to those atoms.", "Electrons between the atoms, as in an electride, count as an atom's unless the density has a maximum there.", "The values leave out spin–orbit coupling."], "values": {"mean_charges_e": {"Mg": 1.63, "Au": -1.33, "Ga": 0.22}, "charges_of_unlike_sites_e": {"Au1": -1.37, "Au2": -1.29}, "mean_basin_volumes_Å3": {"Mg": 6.1, "Au": 27.4, "Ga": 16.6}}, "structure": {"cell": {"a": 10.161, "b": 4.422, "c": 8.432, "beta": 121.61}, "sites": [["Mg", "2a", 0, 0, 0], ["Mg", "4i", 0.3449, 0, 0.3176], ["Au", "4i", 0.066, 0, 0.3904], ["Au", "4i", 0.2856, 0, 0.9306], ["Ga", "4i", 0.369, 0, 0.6982]], "relaxed_in": "r²SCAN", "starting_structure": "a calculated one from the Alexandria database"}, "ground_state": {"method": "r²SCAN", "program": "our DFT code", "energy_above_hull_meV_per_atom": 35, "magnetic_order": "none"}, "run_times": {"this_property": ["Our DFT code, r²SCAN single point with Bader charges (9 atoms, 576 k-points): 16 s on 16 vCPUs (AMD EPYC)."]}}